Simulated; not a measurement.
{"formula": "Sc6Rh5Sn", "space_group": "Immm", "property": "Bader charges", "method": {"name": "r²SCAN, with Bader's analysis of the density", "program": "our DFT code", "known_error": "In our tests on over 100 crystals, our DFT code's and VASP's mean charges of an element differed by 0.01 e in the median, and by about 0.3 e at most, in perchlorates, where our DFT code's match a calculation with all the electrons."}, "notes": ["A Bader charge is not an oxidation state: in a salt it's usually smaller, and in an alloy it also counts how the atoms share the space.", "Our own script averages the atoms' charges, and gives any maximum of the density on a bond between two like atoms of a non-metal or metalloid to those atoms.", "Electrons between the atoms, as in an electride, count as an atom's unless the density has a maximum there.", "The values leave out spin–orbit coupling."], "values": {"mean_charges_e": {"Sc": 1.56, "Rh": -1.66, "Sn": -1.07}, "mean_basin_volumes_Å3": {"Sc": 10.5, "Rh": 24.3, "Sn": 26.0}}, "structure": {"cell": {"a": 4.613, "b": 6.564, "c": 13.889}, "sites": [["Sc", "4g", 0, 0.2319, 0], ["Sc", "8l", 0, 0.258, 0.3271], ["Rh", "2b", 0, 0.5, 0.5], ["Rh", "4i", 0, 0, 0.1679], ["Rh", "4j", 0.5, 0, 0.3354], ["Sn", "2c", 0.5, 0.5, 0]], "relaxed_in": "r²SCAN", "starting_structure": "a calculated one from the Alexandria database"}, "ground_state": {"method": "r²SCAN", "program": "our DFT code", "energy_above_hull_meV_per_atom": 81, "magnetic_order": "none"}, "run_times": {"this_property": ["Our DFT code, r²SCAN single point with Bader charges (12 atoms, 432 k-points): 13 s on 16 vCPUs (Intel Xeon)."]}}